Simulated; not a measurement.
{"material": "Al0.75Sc0.25N with Ti on 8.33% of the cation sites and C on 8.33% of the anion sites, stress-free", "series": ["Wurtzites with 4 Ti on cation sites and 4 C on anion sites, in a cell of 48 formula units, stress-free: the host changes", "Al0.75Sc0.25N with 4 X on cation sites and 4 C on anion sites, in a cell of 48 formula units, stress-free: the element X changes", "Al0.75Sc0.25N with n Ti on cation sites and n C on anion sites, in a cell of 48 formula units, stress-free: the number n changes"], "method": "Plane-wave PAW DFT in our DFT code, with static nuclei, in a neutral periodic cell of 48 formula units, Al32Sc12Ti4C4N44. Structures were searched with the learned potential PET-MAD, which also proposed the steps, and relaxed on r²SCAN+rVV10's forces at the k-point (¼, ¼, ¼). Values in r²SCAN, PBEsol and LDA are each relaxed again in that functional, on its own lattice, and HSE06's are single points on the r²SCAN+rVV10 structures. Energies, gaps and charges are taken on four k-points that include Γ, after a search for lower electronic states, which also tries spin in the main method, and in the others if the gap is narrow. A gap is between the last filled and the first empty level there, a defect's included. The smooth cutoff is centred at 570 eV, or 510 eV in HSE06. The cell's size and c/a are free, and it keeps its hexagonal shape. The cations are in one fixed quasi-random arrangement. Coordinations are Hoppe's effective ones, with their weighted bond lengths. The dopants' and vacancies' sites aren't searched again in the reversed state, so it can differ in energy. Uniform reversal is a climbing elastic band on which the columns of atoms along c are held in step. The atoms are otherwise free. A barrier is its top over the starting state. That top wasn't tested for a second unstable direction, so a lower way may lie beside it. The polarisation is half the charge that a reversal moves along c, by Berry phases. Those phases, and the images' and the reversed state's energies, are at (¼, ¼, ¼). The steepest slope is the field along c at which the band's own path would run downhill throughout. Nothing is relaxed in a field, so it only estimates the intrinsic coercive field. Real films switch by nuclei and moving walls, at lower fields. The free path holds no atoms, and its barrier depends on the cell's size. It was searched with PET-MAD, on which its way between the saddles rests. The other methods have only the saddle that is highest in the main one.", "known_errors": ["The checks against measurements give mean differences, for r²SCAN+rVV10 unless another method is named. Our marks were set beforehand. A value's is in brackets, and changes between compositions or stresses have to be within 50% of their size, with 80% going the right way.", "The polarisation, against the remanent one of AlScN, AlBN, AlYN, AlGdN, GaScN and ZnMgO films: 7% off on 15 values (mark 10%); the changes are 37% off; 6 of 6 go the right way. This met our marks.", "The steepest slope of a uniform reversal's energy against its polarisation, in stress-free cells, against alloy films' coercive fields: 4.0 times as large on 9 values (mark 50%). This missed our marks. In clamped AlScN it's 6 times. Films switch by nuclei and moving walls.", "That slope's relative changes, against those of coercive fields: the changes are 39% off; 12 of 14 go the right way. This met our marks.", "Barriers have no measured values. Other dopants weren't checked, nor the effects of vacancies.", "VASP's r²SCAN+rVV10 differs by 1% on 6 barriers (of 228 meV per formula unit on average).", "In undoped crystals, on 24 barriers (of 409 meV per formula unit on average), the differences from the RPA are 3% for r²SCAN+rVV10, 4% for r²SCAN, 8% for PBEsol, 4% for LDA and 2% for HSE06.", "The free path is searched twice, the second time harder, and the lower sound one is kept. ", "Our DFT code warns that the Berry phases' mesh is coarse, but 2×2×4 k-points changed 7 polarisations by 0.2% at most.", "Another quasi-random arrangement of the dopants changed 12 uniform barriers by 4% on average, and 19 meV per formula unit at most."], "starting_state": {"r²SCAN+rVV10": {"a_A": 3.262, "c_A": 4.96, "c_over_a": 1.521, "mean_u": 0.3974, "least_and_most_buckling_of_a_column_A": [0.3, 0.61], "volume_per_cation_site_A3": 22.85, "by_element": {"Al": {"coordination": 4.0, "bond_A": 1.911, "bader_charge_e": 2.49}, "Ti": {"coordination": 4.0, "bond_A": 1.956, "bader_charge_e": 1.94}, "Sc": {"coordination": 4.1, "bond_A": 2.09, "bader_charge_e": 1.89}, "N": {"coordination": 3.8, "bond_A": 1.941, "bader_charge_e": -2.27}, "C": {"coordination": 4.0, "bond_A": 1.992, "bader_charge_e": -2.5}}}, "gap_eV": {"r²SCAN+rVV10": 2.69, "HSE06": 3.44}}, "uniform_reversal": {"by the layered hexagonal structure": {"motion": "Each buckled layer flattens, and buckles the other way.", "barrier_meV_per_formula_unit": {"r²SCAN+rVV10": 92.1, "r²SCAN": 101.2, "PBEsol": 61.1, "LDA": 55.1, "HSE06": 91.4}, "polarisation_uC_per_cm2": {"r²SCAN+rVV10": 109.1, "r²SCAN": 110.1, "PBEsol": 105.9, "LDA": 105.9}, "steepest_slope_as_a_field_there_and_back_MV_per_cm": {"r²SCAN+rVV10": [13.1, 9.7], "r²SCAN": [14.3, 10.8], "PBEsol": [9.2, 6.4], "LDA": [8.7, 5.7]}, "reversed_state's_energy_meV_per_formula_unit": {"r²SCAN+rVV10": 29.7, "r²SCAN": 29.9, "PBEsol": 26.0, "LDA": 26.2}, "r²SCAN+rVV10": {"anions'_mean_travel_against_the_cations_A": 1.004, "effective_charge_of_an_anion_over_that_travel_e": -3.1, "images": {"charge_switched_uC_per_cm2": [0.0, 7.3, 17.9, 33.0, 54.2, 82.9, 111.2, 143.6, 167.9, 186.1, 199.6, 210.0, 218.2], "energy_meV_per_formula_unit": [0.0, 6.0, 24.2, 51.4, 77.2, 87.1, 86.6, 91.5, 83.7, 66.3, 48.4, 34.9, 29.7], "largest_force_left_eV_per_A": 0.05}}, "top": {"r²SCAN+rVV10": {"a_A": 3.395, "c_A": 4.379, "c_over_a": 1.29, "mean_u": 0.5289, "least_and_most_buckling_of_a_column_A": [-0.16, -0.06], "volume_per_cation_site_A3": 21.85, "by_element": {"Al": {"coordination": 4.2, "bond_A": 1.954, "bader_charge_e": 2.5}, "Ti": {"coordination": 4.6, "bond_A": 2.011, "bader_charge_e": 1.99}, "Sc": {"coordination": 4.7, "bond_A": 2.111, "bader_charge_e": 1.88}, "N": {"coordination": 4.2, "bond_A": 1.987, "bader_charge_e": -2.28}, "C": {"coordination": 4.7, "bond_A": 2.019, "bader_charge_e": -2.55}}}, "gap_eV": {"r²SCAN+rVV10": 1.4, "HSE06": 2.12}}}}, "lowest_free_path_found": {"search": "PET-MAD relaxed 10 paths, towards 1 reversed state. The one that was kept, by its r²SCAN+rVV10 top, began as the route by the layered hexagonal structure, taken by single columns. It has 17 high summits in PET-MAD, of which r²SCAN+rVV10 refined 2.", "barrier_meV_per_formula_unit": {"r²SCAN+rVV10": 66.7, "r²SCAN": 64.9, "PBEsol": 61.8, "HSE06": 64.1}, "r²SCAN+rVV10": {"barrier_eV_per_cell": 3.2, "barrier_over_the_lowest_uniform_one": 0.72, "columns_at_the_top": {"under a fifth of the way": 16, "on their way": 1, "over four fifths of the way": 7}}, "top": {"r²SCAN+rVV10": {"a_A": 3.285, "c_A": 4.931, "c_over_a": 1.501, "mean_u": 0.463, "least_and_most_buckling_of_a_column_A": [-0.59, 0.58], "volume_per_cation_site_A3": 23.04, "by_element": {"Al": {"coordination": 3.9, "bond_A": 1.906, "bader_charge_e": 2.49}, "Ti": {"coordination": 4.0, "bond_A": 1.956, "bader_charge_e": 1.94}, "Sc": {"coordination": 4.1, "bond_A": 2.097, "bader_charge_e": 1.89}, "N": {"coordination": 3.7, "bond_A": 1.936, "bader_charge_e": -2.27}, "C": {"coordination": 4.0, "bond_A": 1.993, "bader_charge_e": -2.49}}}, "gap_eV": {"r²SCAN+rVV10": 2.56, "HSE06": 3.33}}}, "changes": {"from": "AlN with Sc on 25% of the cation sites, stress-free", "the barrier to uniform reversal by the layered hexagonal structure, in meV per formula unit": {"r²SCAN+rVV10": -25.3, "r²SCAN": -25.6, "PBEsol": -24.3, "LDA": -24.7, "HSE06": -23.9, "methods_agree_on_the_sign": "yes"}, "the barrier on the lowest free path found, in meV per formula unit": {"r²SCAN+rVV10": -8.5, "r²SCAN": -8.3, "PBEsol": -9.6, "HSE06": -8.2, "methods_agree_on_the_sign": "yes"}, "the polarisation that reverses by the layered hexagonal structure, in μC/cm²": {"r²SCAN+rVV10": -7.8, "r²SCAN": -7.2, "PBEsol": -9.7, "LDA": -10.7, "methods_agree_on_the_sign": "yes"}}, "r²SCAN+rVV10_structure_at_the_top_by_the_layered_hexagonal_structure": {"cell_A": [[10.185, 0.0, 0.0], [0.0, 11.76, 0.0], [0.0, 0.0, 8.757]], "fractional_positions": {"Al": "0.9974 0.0021 0.9634; 0.1553 0.2492 0.9755; 0.9966 0.1612 0.2174; 0.1623 0.4121 0.2081; 0.9970 0.0009 0.4675; 0.1586 0.2487 0.4568; 0.9967 0.1615 0.7137; 0.9949 0.5011 0.9658; 0.1599 0.9245 0.2205; 0.9965 0.4953 0.4707; 0.1640 0.7557 0.4645; 0.9956 0.6724 0.7026; 0.1600 0.9188 0.7099; 0.3300 0.1731 0.2149; 0.5008 0.4146 0.2167; 0.5061 0.2494 0.4602; 0.3293 0.4988 0.9757; 0.5053 0.7501 0.9573; 0.5030 0.9204 0.2175; 0.5041 0.7548 0.4733; 0.5068 0.9172 0.7136; 0.8362 0.2420 0.9581; 0.6731 0.1604 0.2253; 0.6715 0.9970 0.4629; 0.8343 0.2427 0.4739; 0.6705 0.1586 0.7073; 0.8384 0.7509 0.9631; 0.8406 0.9197 0.2211; 0.6703 0.5002 0.4594; 0.8353 0.7552 0.4703; 0.6752 0.6745 0.7100; 0.8367 0.9175 0.7104", "Ti": "0.1557 0.4123 0.7259; 0.9998 0.6673 0.2408; 0.8327 0.4158 0.7222; 0.6689 0.5063 0.9723", "Sc": "0.1552 0.7533 0.9704; 0.3301 0.9991 0.9710; 0.5100 0.2495 0.9774; 0.3352 0.0006 0.4665; 0.3299 0.1713 0.7190; 0.5062 0.4165 0.7173; 0.3363 0.6715 0.2168; 0.3276 0.4935 0.4602; 0.3312 0.6714 0.7183; 0.6755 0.9930 0.9712; 0.8350 0.4050 0.2199; 0.6682 0.6747 0.2258", "N": "0.9989 0.0029 0.2373; 0.1575 0.2473 0.2261; 0.0018 0.1632 0.4844; 0.1504 0.4051 0.4886; 0.9982 0.0002 0.7279; 0.1485 0.2482 0.7403; 0.9956 0.1629 0.9811; 0.1575 0.4147 0.9776; 0.0072 0.4971 0.2367; 0.1580 0.7623 0.2318; 0.1553 0.9168 0.4776; 0.1521 0.7600 0.7285; 0.9862 0.6593 0.9907; 0.1529 0.9263 0.9878; 0.3343 0.0046 0.2287; 0.5059 0.2467 0.2332; 0.3309 0.1826 0.4737; 0.5156 0.4117 0.4791; 0.3326 0.9905 0.7265; 0.5154 0.2416 0.7300; 0.3222 0.1773 0.9874; 0.5031 0.4268 0.9800; 0.5026 0.7653 0.2408; 0.3336 0.6799 0.4799; 0.5134 0.9156 0.4838; 0.3226 0.4924 0.7396; 0.5154 0.7561 0.7257; 0.3434 0.6672 0.9740; 0.5010 0.9065 0.9829; 0.6704 0.9967 0.2362; 0.8358 0.2321 0.2455; 0.6665 0.1610 0.4772; 0.8282 0.4114 0.4843; 0.6723 0.9975 0.7257; 0.8327 0.2385 0.7210; 0.6827 0.1639 0.9899; 0.6601 0.4978 0.2289; 0.8423 0.7611 0.2367; 0.6702 0.6668 0.4839; 0.8350 0.9187 0.4808; 0.6769 0.5144 0.7352; 0.8350 0.7562 0.7291; 0.6714 0.6762 0.9784; 0.8504 0.9092 0.9852", "C": "0.9996 0.6654 0.4737; 0.9939 0.5040 0.7288; 0.3304 0.4886 0.2209; 0.8277 0.4095 0.9726"}}, "run_times": ["one route's r²SCAN+rVV10 relaxations and elastic bands in our DFT code, with starts and steps from PET-MAD (96 atoms): 657 s on 8 vCPUs (AMD EPYC 9755).", "a search for paths with PET-MAD, and its r²SCAN+rVV10 saddles in our DFT code, 2 runs (96 atoms): 2,663 to 4,292 s each on 16 vCPUs (AMD EPYC 9755, Intel Xeon 6975P-C).", "r²SCAN+rVV10 single points in our DFT code, with a search for lower electronic states and Bader charges (96 atoms): 700 s on 8 vCPUs (AMD EPYC 9755).", "the phases, bands and saddle relaxed again in r²SCAN, in our DFT code, with steps from PET-MAD (96 atoms): 529 s on 8 vCPUs (AMD EPYC 9755).", "r²SCAN single points in our DFT code, with a search for lower electronic states (96 atoms): 354 s on 8 vCPUs (AMD EPYC 9755).", "the phases, bands and saddle relaxed again in PBEsol, in our DFT code, with steps from PET-MAD (96 atoms): 458 s on 8 vCPUs (AMD EPYC 9755).", "PBEsol single points in our DFT code, with a search for lower electronic states (96 atoms): 186 s on 8 vCPUs (AMD EPYC 9755).", "the phases, bands and saddle relaxed again in LDA, in our DFT code, with steps from PET-MAD (96 atoms): 596 s on 8 vCPUs (AMD EPYC 9755).", "LDA single points in our DFT code, with a search for lower electronic states (96 atoms): 187 s on 8 vCPUs (AMD EPYC 9755).", "HSE06 single points in our DFT code, with a search for lower electronic states (96 atoms): 87 s on one H100.", "r²SCAN+rVV10 single points in our DFT code, with a search for lower electronic states and Berry phases (96 atoms): 681 s on 8 vCPUs (AMD EPYC 9755).", "r²SCAN single points in our DFT code, with a search for lower electronic states and Berry phases (96 atoms): 590 s on 8 vCPUs (AMD EPYC 9755).", "PBEsol single points in our DFT code, with a search for lower electronic states and Berry phases (96 atoms): 109 s on 8 vCPUs (AMD EPYC 9755).", "LDA single points in our DFT code, with a search for lower electronic states and Berry phases (96 atoms): 123 s on 8 vCPUs (AMD EPYC 9755)."]}